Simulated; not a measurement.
{"formula": "NbAu2Zn3", "space_group": "P4/mmm", "property": "relaxed structure and formation energy", "method": {"name": "r²SCAN", "program": "dft", "known_error": "On alloys and other crystals with few anions or none in our tests, it missed measured formation enthalpies by 0.05 eV per atom and volumes by 1.5% on average. Its competing phases and elements may have used any of our builds. Put on one zero, their energies agreed within 0.13 meV per atom in nine of ten, but about one magnetic run in fifty ended in another state."}, "notes": ["A learned potential took the relaxation's first steps, and DFT finished it. No distortion of lower symmetry was looked for, except any that an order of spins or orbitals brings, so the crystal may be unstable against one.", "The values with spin–orbit coupling rest on a further run, with no atom moved. All the others leave it out.", "The hull is built from a list of measured and predicted phases of these elements, in the same method. Most of those were relaxed by a learned potential and then loosely by DFT, which in a few left the potential's cell as it was.", "In our tests the cohesive energies of 22 transition metals missed by 0.4 eV per atom on average, and a compound carries its elements' errors in proportion.", "The states at the Fermi level are averaged over about 0.1 eV.", "A label such as Zn1 counts that element's sites, in the structure's order.", "The formation energy is relative to bcc Nb, fcc Au and hcp Zn.", "Our list of phases has no other structure of this formula, so none was compared."], "structure": {"cell": {"a": 2.891, "c": 11.303}, "sites": [["Nb", "1a", 0, 0, 0], ["Au", "2g", 0, 0, 0.3369], ["Zn", "1d", 0.5, 0.5, 0.5], ["Zn", "2h", 0.5, 0.5, 0.1729]], "relaxed_in": "r²SCAN", "before_relaxation": {"source": "a calculated one from the Alexandria database", "space_group": "P4/mmm", "cell": {"a": 2.963, "c": 11.101}, "sites": [["Nb", "1a", 0, 0, 0], ["Au", "2g", 0, 0, 0.3355], ["Zn", "1d", 0.5, 0.5, 0.5], ["Zn", "2h", 0.5, 0.5, 0.1722]]}}, "values": {"formation_energy_eV_per_atom": -0.173, "energy_above_hull_meV_per_atom": 54, "cohesive_energy_eV_per_atom": 3.12, "band_gap_eV": 0.0, "states_at_fermi_level_per_eV_per_atom": 0.42, "unenhanced_sommerfeld_coefficient_mJ_per_K2_per_mol_of_atoms": 0.99, "density_g_per_cm3": 12.01, "volume_Å3_per_atom": 15.74, "magnetic_order": "none", "formation_energy_with_spin_orbit_eV_per_atom": -0.18, "band_gap_with_spin_orbit_eV": 0.0, "states_at_fermi_level_with_spin_orbit_per_eV_per_atom": 0.42, "dimensions_of_bonding": 3, "is_polar": false, "nearest_neighbours_Å": {"Au–Zn": 2.75, "Nb–Zn": 2.83}, "neighbours": {"Nb": "8 Zn at 2.83 Å and 4 Nb at 2.89 Å [cuboctahedron]", "Au": "8 Zn (4 at 2.75 and 4 at 2.76 Å) and 4 Au at 2.89 Å [cuboctahedron]", "Zn1": "8 Au at 2.75 Å and 4 Zn at 2.89 Å [cuboctahedron]", "Zn2": "4 Au at 2.76 Å, 4 Nb at 2.83 Å and 4 Zn at 2.89 Å [cuboctahedron]"}, "shortest_distances_of_other_pairs_Å": {"Nb–Au": 3.81}, "lowest_mixture_of_other_formulas": [{"formula": "AuZn", "space_group": "P2_13", "share_of_atoms": 0.583, "formation_energy_eV_per_atom": -0.232, "structure_is_by_analogy": true}, {"formula": "NbZn2", "space_group": "P6_3/mmc", "share_of_atoms": 0.312, "formation_energy_eV_per_atom": -0.232, "structure_is_from": "the Materials Project"}, {"formula": "Nb3Au2", "space_group": "I4/mmm", "share_of_atoms": 0.104, "formation_energy_eV_per_atom": -0.193, "structure_is_from": "the Materials Project"}], "energy_above_that_mixture_meV_per_atom": 54}, "notes_on_the_results": {"notes": ["The AuZn in the mixture lies 10 meV per atom below a measured form, which is in space group Pm-3m (COD 1510322).", "No lower state came from starting with parallel or opposed spins."]}, "run_times": {"relaxation_and_ground_state": ["The learned potential PET-MAD, first guess at the structure, which DFT may not use (6 atoms): 12 s on 4 vCPUs (AMD EPYC).", "r²SCAN single point, 12 runs: from 8 s (6 atoms, 324 k-points, light settings) to 35 s (12 atoms, 200 k-points, spin-polarised, light settings) on 4 vCPUs (AMD EPYC), summing to 3.1 min.", "r²SCAN relaxation (6 atoms, 392 k-points, 9 steps): 24 s on 4 vCPUs (AMD EPYC).", "r²SCAN single point with band energies (6 atoms, 484 k-points, bands at 207 k-points): 16 s on 4 vCPUs (AMD EPYC).", "r²SCAN single point with density of states (6 atoms, 200 k-points, 1,600-point k-mesh for the density of states): 14 s on 4 vCPUs (AMD EPYC).", "r²SCAN+SOC single point with density of states (6 atoms, 200 k-points, 1,600-point k-mesh for the density of states): 15 s on 16 vCPUs (AMD EPYC).", "Together these used 21 vCPU-minutes."]}}